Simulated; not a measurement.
{"material": "ZrSe₂ on GaSe", "family": "stacked monolayers of unlike semiconductors", "design": {"first": "GaSe", "second": "ZrSe2"}, "what": "The band offsets of one monolayer on another. The barrier for an electron is the second sheet's conduction edge less the first's, and for a hole the first's valence edge less the second's. Where a sheet's two faces are of different elements, the one named last faces the other sheet. A polar sheet's free structure may be given either way up. No sheet's stability was tested. Structures are Cartesian, in Å.", "method": "Each free sheet is relaxed in r²SCAN+rVV10 within its structure type, after a rough relaxation in PBEsol. Its band edges against the vacuum are HSE06's, with r²SCAN's shift by spin–orbit coupling. A slightly strained common cell, relaxed in r²SCAN+rVV10, adds the dipole that joining makes. It stands for a twisted or incommensurate stack, on which the spacing and binding depend. The sheets' mixing of states and screening of each other are left out, as are excitons, and an alloy is one ordered cell. All is in VASP, without spin polarisation.", "check_against_measurements": {"summary": "No barrier for electrons was scored against a measurement in this family. Five between dichalcogenides of Mo, W or Pt were missed by 0.07 eV on average (Baranowski 2017, Li 2021, Catanzaro 2023, Zhao 2024, Zhang 2025). The one that was found for another sheet, from MoS₂ into BN, is converted from two measurements for holes that disagree (Xing 2020, Huberich 2026), and the calculation is 1.3 eV under their mean. The barrier for holes failed its check, mostly through doubtful measurements that it missed by up to 2.8 eV, as from WSe₂ into SnS₂ (Zribi 2019). It was 0.4 to 0.5 eV too small into BN from three dichalcogenides (Ulstrup 2019, Sushko 2020, Magorrian 2022), and 0.4 too large from MoSe₂ into PbI₂ (Xiao 2020). From WS₂ into GaS it is 0.97 eV, against 0.58 for stoichiometric GaS and 0.92 for a sulphur-poor film (Lu 2021). The least change below is a guess from those misses. No binding energy was checked.", "properties": {"barrier for electrons": {"bar": "unchecked", "least_change_taken_as_resolved": "0.6 eV"}}, "failed": {"barrier for holes": "an error in a change of 1.12 eV, against a bar of 0.35 and 1.07 for predicting no change, mostly through three doubtful measurements among nine"}}, "caution": "Some of these results are doubtful; see the notes after them.", "first": {"name": "GaSe", "formula": "GaSe", "structure_type": "like GaSe, with pairs of bonded cations", "edges_against_the_facing_vacuum_eV": {"r2SCAN": {"valence": -6.069, "conduction": -3.491}, "HSE06": {"valence": -6.356, "conduction": -3.353}, "HSE06_with_spin_orbit_shift": {"valence": -6.333, "conduction": -3.35}}, "edges_in_this_cell's_zone": ["0.28 Å⁻¹ from Γ", "Γ"], "gap_eV": 2.983, "least_direct_gap_eV": 3.05, "vacuum_rise_from_far_to_facing_side_eV": 0.0, "before_relaxing": {"symbols": ["Se", "Ga", "Ga", "Se"], "cell": [[3.7268, 0.0, 0.0], [-1.8634, 3.227503, 0.0], [0.0, 0.0, 18.655148]], "positions": [[0.0, 2.151669, 7.0], [0.0, 0.0, 8.107574], [0.0, 0.0, 10.547574], [0.0, 2.151669, 11.655148]]}, "relaxed": {"symbols": ["Se", "Ga", "Ga", "Se"], "cell": [[3.751026, 0.0, 0.0], [-1.875513, 3.248484, 0.0], [0.0, 0.0, 18.760122]], "positions": [[-0.0, 2.165656, 7.0], [-0.0, 0.0, 8.164081], [-0.0, 0.0, 10.596041], [-0.0, 2.165656, 11.760122]]}}, "second": {"name": "ZrSe2", "formula": "ZrSe2", "structure_type": "octahedra, like CdI₂", "edges_against_the_facing_vacuum_eV": {"r2SCAN": {"valence": -5.984, "conduction": -5.126}, "HSE06": {"valence": -6.212, "conduction": -4.981}, "HSE06_with_spin_orbit_shift": {"valence": -6.053, "conduction": -4.978}}, "edges_in_this_cell's_zone": ["Γ", "M"], "gap_eV": 1.075, "least_direct_gap_eV": 1.757, "vacuum_rise_from_far_to_facing_side_eV": -0.0, "before_relaxing": {"symbols": ["Se", "Zr", "Se"], "cell": [[3.8896, 0.0, 0.0], [-1.9448, 3.368492, 0.0], [0.0, 0.0, 17.069465]], "positions": [[0.0, 2.245662, 7.0], [0.0, 0.0, 8.534733], [1.9448, 1.122831, 10.069465]]}, "relaxed": {"symbols": ["Se", "Zr", "Se"], "cell": [[3.796468, 0.0, 0.0], [-1.898234, 3.287837, 0.0], [0.0, 0.0, 17.132523]], "positions": [[-0.0, 2.191892, 7.0], [-0.0, 0.0, 8.566262], [1.898234, 1.095946, 10.132523]]}}, "alignment": "type I, with both carriers lowest in ZrSe₂", "barriers_from_first_into_second_eV": {"electron": -1.511, "hole": -0.397}, "stack": {"principal_strains": [[0.0061, 0.0061], [-0.006, -0.006]], "spacing_A": 3.474, "rigid_binding_meV_per_A2": 13.04, "rise_of_second_sheet_by_the_dipole_eV": 0.117, "before_relaxing": {"symbols": ["Se", "Ga", "Ga", "Se", "Se", "Ga", "Ga", "Se", "Se", "Ga", "Ga", "Se", "Se", "Ga", "Ga", "Se", "Se", "Ga", "Ga", "Se", "Se", "Ga", "Ga", "Se", "Se", "Ga", "Ga", "Se", "Se", "Zr", "Se", "Se", "Zr", "Se", "Se", "Zr", "Se", "Se", "Zr", "Se", "Se", "Zr", "Se", "Se", "Zr", "Se", "Se", "Zr", "Se"], "cell": [[9.984577, 0.0, 0.0], [-4.992288, 8.646897, 0.0], [0.0, 0.0, 25.168645]], "positions": [[4.279105, 0.823514, 7.0], [6.418657, 1.235271, 8.164081], [6.418657, 1.235271, 10.596041], [4.279105, 0.823514, 11.760122], [3.565921, 4.529327, 7.0], [5.705473, 4.941084, 8.164081], [5.705473, 4.941084, 10.596041], [3.565921, 4.529327, 11.760122], [0.713184, 2.058785, 7.0], [2.852737, 2.470542, 8.164081], [2.852737, 2.470542, 10.596041], [0.713184, 2.058785, 11.760122], [2.852737, 8.23514, 7.0], [0.0, 0.0, 8.164081], [0.0, 0.0, 10.596041], [2.852737, 8.23514, 11.760122], [0.0, 5.764598, 7.0], [2.139553, 6.176355, 8.164081], [2.139553, 6.176355, 10.596041], [0.0, 5.764598, 11.760122], [7.131841, 3.294056, 7.0], [-0.713184, 3.705813, 8.164081], [-0.713184, 3.705813, 10.596041], [7.131841, 3.294056, 11.760122], [-3.56592, 6.999869, 7.0], [-1.426368, 7.411626, 8.164081], [-1.426368, 7.411626, 10.596041], [-3.56592, 6.999869, 11.760122], [2.449553, 5.52284, 18.168645], [1.736369, 7.581626, 16.602383], [0.310001, 5.934597, 15.036122], [5.302289, 3.052298, 18.168645], [4.589105, 5.111084, 16.602383], [3.162737, 3.464055, 15.036122], [8.155025, 0.581756, 18.168645], [7.441841, 2.640542, 16.602383], [6.015473, 0.993514, 15.036122], [-1.116368, 4.287569, 18.168645], [-1.829552, 6.346355, 16.602383], [6.728657, 4.699326, 15.036122], [1.736369, 1.817027, 18.168645], [1.023184, 3.875813, 16.602383], [-0.403184, 2.228785, 15.036122], [-0.403183, 7.993382, 18.168645], [3.875921, 1.405271, 16.602383], [-2.542736, 8.405139, 15.036122], [6.015473, 6.758111, 18.168645], [0.31, 0.17, 16.602383], [3.875921, 7.169868, 15.036122]]}, "relaxed": {"symbols": ["Se", "Ga", "Ga", "Se", "Se", "Ga", "Ga", "Se", "Se", "Ga", "Ga", "Se", "Se", "Ga", "Ga", "Se", "Se", "Ga", "Ga", "Se", "Se", "Ga", "Ga", "Se", "Se", "Ga", "Ga", "Se", "Se", "Zr", "Se", "Se", "Zr", "Se", "Se", "Zr", "Se", "Se", "Zr", "Se", "Se", "Zr", "Se", "Se", "Zr", "Se", "Se", "Zr", "Se"], "cell": [[9.984577, 0.0, 0.0], [-4.992288, 8.646897, 0.0], [0.0, 0.0, 25.374753]], "positions": [[4.279159, 0.82235, 7.0], [6.417651, 1.238286, 8.155307], [6.417684, 1.238244, 10.590903], [4.278384, 0.823036, 11.749991], [3.564952, 4.529998, 7.00062], [5.703577, 4.938855, 8.155156], [5.704175, 4.940003, 10.591512], [3.566705, 4.534404, 11.74327], [0.714042, 2.058459, 7.001574], [2.856211, 2.469711, 8.154984], [2.856965, 2.468448, 10.590572], [0.720516, 2.058443, 11.743328], [2.852717, 8.23598, 7.001225], [-0.000123, 2e-06, 8.155797], [0.000177, -0.001464, 10.592174], [2.849308, 8.239802, 11.747932], [-0.000241, 5.764606, 7.003916], [2.138474, 6.178646, 8.155035], [2.14026, 6.180042, 10.589041], [-0.003108, 5.762661, 11.732159], [7.132546, 3.29465, 7.000089], [-0.711512, 3.705357, 8.155016], [-0.712572, 3.70334, 10.588748], [7.133111, 3.290348, 11.747702], [-3.566578, 6.999463, 7.001398], [-1.427751, 7.410328, 8.155327], [-1.430299, 7.41221, 10.590267], [-3.5681, 6.996695, 11.751487], [2.451719, 5.522402, 18.37371], [1.737656, 7.5824, 16.796904], [0.312627, 5.936179, 15.234661], [5.303747, 3.052546, 18.371991], [4.588932, 5.111859, 16.796178], [3.159742, 3.458218, 15.221431], [8.155308, 0.580095, 18.373446], [7.44141, 2.641039, 16.796873], [6.017779, 0.993827, 15.213002], [-1.117478, 4.287037, 18.374352], [-1.830534, 6.346773, 16.795736], [6.727982, 4.703795, 15.216463], [1.735214, 1.816637, 18.373887], [1.023362, 3.873143, 16.795065], [-0.407967, 2.2295, 15.220585], [-0.404735, 7.995188, 18.372719], [3.876057, 1.404854, 16.796011], [-2.542529, 8.406996, 15.212992], [6.015425, 6.759472, 18.374753], [0.310795, 0.16969, 16.793179], [3.879523, 7.166364, 15.214764]]}}, "notes_on_the_results": {"warnings": ["One barrier is too near zero for this method to settle the type of alignment."]}, "run_times": ["r²SCAN+rVV10 relaxation of a free sheet in VASP, on 9×9 k-points (4 atoms): 320 s on 16 vCPUs (AMD EPYC).", "r²SCAN and HSE06 bands of a free sheet in VASP, on 12×12 k-points, 2 runs (3 to 4 atoms): 206 to 232 s each on 16 vCPUs (AMD EPYC).", "r²SCAN bands of a free sheet with spin–orbit coupling in VASP, on 24×24 k-points, 2 runs (3 to 4 atoms): 168 to 278 s each on 16 vCPUs (AMD EPYC).", "r²SCAN+rVV10 relaxation of a free sheet in VASP, on 8×8 k-points (3 atoms): 303 s on 16 vCPUs (Intel Xeon).", "r²SCAN+rVV10 search for the stack's spacing in VASP, on 3×3 k-points (49 atoms): 1,798 s on 16 vCPUs (AMD EPYC).", "r²SCAN+rVV10 relaxation of the stack in VASP, on 3×3 k-points (49 atoms): 3,114 s on 16 vCPUs (Intel Xeon).", "r²SCAN+rVV10 energy and dipole of the stack in VASP, on 3×3 k-points (49 atoms): 915 s on 16 vCPUs (AMD EPYC).", "r²SCAN+rVV10 energy and dipole of the stack's lower sheet in VASP, on 3×3 k-points (28 atoms): 732 s on 16 vCPUs (AMD EPYC).", "r²SCAN+rVV10 energy and dipole of the stack's upper sheet in VASP, on 3×3 k-points (21 atoms): 622 s on 16 vCPUs (AMD EPYC)."]}